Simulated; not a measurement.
{"title": "Rh dissolved in MoSi₂", "series": ["Guests in MoSi₂, between the sites", "Guests in MoSi₂, on the Mo site", "Guests in MoSi₂, on the Si site", "Rh in silicides, between the sites", "Rh in silicides, on a metal's site", "Rh in silicides, on a non-metal's site"], "method": "Plane-wave PAW DFT in our DFT code, in a neutral periodic cell of the ideal crystal, of fixed size, at 0 K, with no zero-point energy or spin–orbit coupling. The learned potential PET-OMat-S 1.0 proposed starting structures, and gives none of the values. r²SCAN relaxed them with quicker settings: a 2×2×2 k-mesh, a smearing of 0.2 eV, coarser grids, larger cores for a host's late metals, and plane waves that fade out around 390 eV. r²SCAN's energies are single points at those structures, on a 5×5×5 mesh (interpolated from a coarser one) with that cutoff at 450 eV and a search for lower electronic and magnetic states, and are extrapolated from a smearing of 0.1 eV to none. PBEsol, RPBE and optB86b-vdW gave single points on the coarse mesh, with spin only where r²SCAN has moments and with those structures stretched to each one's own lattice, and take r²SCAN's correction for the mesh.", "definitions": "A solution energy is that of putting one guest atom in the crystal, and is positive where that costs energy. The guest comes from face-centred cubic Rh. A removed host atom goes to a reservoir at either of two limits. Each is where the host meets that pure element (body-centred cubic Mo; diamond-cubic Si) or, if that comes first, where the other element's vacancies cost nothing. Each method has its own limits, which are named as in r²SCAN. These are outer bounds, which ignore antisites, the host's other compounds and any that the guest would form. A relaxation volume is by how much the defect would swell the crystal at a fixed shape (which the bulk modulus also assumes), from the cell's pressure. The strain energy is roughly what that swelling would take off the solution energy, and hasn't been taken off. A route's highest saddle includes the making of any vacancy, and so is its activation energy in equilibrium, along its easiest direction. Routes and sites that aren't listed aren't compared, and may be lower.", "known_errors": "These solution energies haven't been checked against measurements. Interstitials' barriers in compounds haven't been checked against measurements. In compounds, activation energies were on average 51% off the measured ones, and 9 of 10 were too high. That misses our mark for the values. In tests, a final mesh 1.6 times as dense moved 9 solution energies by 0.03 eV on average (0.9% of their size, and 0.06 eV at most). Cells of twice the size moved 15 solution energies by 0.05 eV on average (1.4% of their size, and 0.19 eV at most). VASP in our DFT code's place moved 9 solution energies by 0.01 eV on average (0.3% of their size, and 0.03 eV at most).", "doubts": ["Some of these results are doubtful; see the notes after them."], "host": {"name": "MoSi₂", "structure": "tetragonal MoSi₂ type", "space_group": "I4/mmm (139)", "r²SCAN lattice constants, Å": [3.202, 3.202, 7.819], "r²SCAN bulk modulus, GPa": 219, "supercell": "192 sites, at least 15.01 Å from their images", "formation energy, eV per atom": {"r²SCAN": -0.47, "PBEsol": -0.6, "RPBE": -0.46, "optB86b-vdW": -0.46}, "r²SCAN mean Bader charges, e": {"Mo": 0.15, "Si": -0.08}, "r²SCAN chemical potentials, in eV from the pure elements'": {"Mo-rich": {"Mo": 0.0, "Si": -0.71}, "Si-rich": {"Mo": -1.41, "Si": 0.0}}}, "sites": {"on the Mo site": {"solution energy, eV": {"against pure Mo": {"r²SCAN": 1.14, "PBEsol": 1.04, "RPBE": 1.01, "optB86b-vdW": 1.04}, "Mo-rich": {"r²SCAN": 1.14, "PBEsol": 1.04, "RPBE": 1.01, "optB86b-vdW": 1.04}, "Si-rich": {"r²SCAN": -0.27, "PBEsol": -0.77, "RPBE": -0.37, "optB86b-vdW": -0.34}}, "agreement": "r²SCAN, PBEsol, RPBE and optB86b-vdW put its value against pure Mo from 1.01 to 1.14 eV, a spread of 11% of r²SCAN's value.", "in r²SCAN": {"guest's nearest atoms' distances, Å": {"Si": [2.63, 2.63, 2.63, 2.63, 2.63, 2.63, 2.63, 2.63, 2.65, 2.65], "Mo": [3.19, 3.2, 3.2, 3.2]}, "guest's Bader charge, e": -0.77, "guest's Bader volume, Å³": 16.4, "guest's moment, μB": 0.0, "relaxation volume, Å³": -1.0, "those distances in the perfect crystal, Å": {"Si": [2.6, 2.6, 2.6, 2.6, 2.6, 2.6, 2.6, 2.6, 2.62, 2.62], "Mo": [3.2, 3.2, 3.2, 3.2]}, "guest's distance from the site, Å": 0.0, "largest move of a host atom, Å": 0.03, "strain energy of the fixed cell, eV": 0.0, "atoms around the guest (x y z from it, Å)": "Si 1.62 -1.62 -1.29; Si -1.62 -1.62 1.29; Si 1.62 -1.62 1.29; Si -1.62 -1.62 -1.29; Si -1.62 1.62 1.29; Si 1.62 1.62 1.29; Si 1.62 1.62 -1.29; Si -1.62 1.62 -1.29; Si 0.00 0.00 2.65; Si 0.00 0.00 -2.65; Mo 0.00 -3.19 0.00; Mo 3.20 0.00 0.00; Mo -3.20 0.00 0.00; Mo 0.00 3.20 0.00"}}, "on the Si site": {"solution energy, eV": {"against pure Si": {"r²SCAN": 2.71, "PBEsol": 2.69, "RPBE": 2.39, "optB86b-vdW": 2.45}, "Mo-rich": {"r²SCAN": 2.0, "PBEsol": 1.79, "RPBE": 1.7, "optB86b-vdW": 1.76}, "Si-rich": {"r²SCAN": 2.71, "PBEsol": 2.69, "RPBE": 2.39, "optB86b-vdW": 2.45}}, "agreement": "r²SCAN, PBEsol, RPBE and optB86b-vdW put its value against pure Si from 2.39 to 2.71 eV, a spread of 12% of r²SCAN's value.", "in r²SCAN": {"guest's nearest atoms' distances, Å": {"Si": [2.47, 2.47, 2.47, 2.47, 2.62, 3.17, 3.17, 3.17, 3.17], "Mo": [2.65, 2.74, 2.74, 2.74, 2.74]}, "guest's Bader charge, e": -0.82, "guest's Bader volume, Å³": 15.2, "guest's moment, μB": 0.0, "relaxation volume, Å³": 4.7, "those distances in the perfect crystal, Å": {"Si": [2.58, 2.63, 2.63, 2.63, 2.63, 3.2, 3.2, 3.2, 3.2], "Mo": [2.6, 2.6, 2.6, 2.6, 2.62]}, "guest's distance from the site, Å": 0.14, "largest move of a host atom, Å": 0.16, "strain energy of the fixed cell, eV": 0.01, "atoms around the guest (x y z from it, Å)": "Si 1.53 1.53 1.18; Si -1.53 -1.53 1.18; Si -1.53 1.53 1.18; Si 1.53 -1.53 1.18; Si 0.00 0.00 -2.62; Mo 0.00 0.00 2.65; Mo 1.64 -1.64 -1.46; Mo 1.64 1.64 -1.46; Mo -1.64 1.64 -1.46; Mo -1.64 -1.64 -1.46; Si 3.17 0.00 -0.14; Si 0.00 -3.17 -0.14; Si 0.00 3.17 -0.14; Si -3.17 0.00 -0.14"}}, "added, as an interstitial": {"solution energy, eV": {"r²SCAN": 3.78, "PBEsol": 3.82, "RPBE": 3.52, "optB86b-vdW": 3.52}, "agreement": "r²SCAN, PBEsol, RPBE and optB86b-vdW put it from 3.52 to 3.82 eV, a spread of 8% of r²SCAN's value.", "in r²SCAN": {"form": "The guest lies off the sites, 1.73 Å from the nearest.", "guest's nearest atoms' distances, Å": {"Si": [2.14, 2.14, 2.14, 2.14], "Mo": [2.66, 2.66, 2.66, 2.67]}, "guest's Bader charge, e": -2.7, "guest's Bader volume, Å³": 18.9, "guest's moment, μB": 0.0, "relaxation volume, Å³": 25.6, "atoms around the guest (x y z from it, Å)": "Si 0.00 -2.02 0.71; Si 2.02 0.00 -0.71; Si 0.00 2.02 0.71; Si -2.02 0.00 -0.71; Mo 0.00 1.70 -2.05; Mo -1.70 0.00 2.05; Mo 1.70 0.00 2.05; Mo 0.00 -1.70 -2.05", "strain energy of the fixed cell, eV": 0.17}}}, "notes_on_the_results": {"doubts": ["The route as an interstitial has doubts, which its own record lists.", "The route by Mo vacancies has doubts, which its own record lists.", "The route by Si vacancies has doubts, which its own record lists."]}, "run_times": ["r²SCAN relaxation of the perfect supercell, in our DFT code (192 atoms): 129 s on 16 vCPUs (AMD EPYC).", "r²SCAN single points at the full cutoff, on the fine mesh with a search for lower electronic states, and on the coarse mesh, in our DFT code, 6 runs (192 to 193 atoms): 718 to 3,631 s each on 32 vCPUs (AMD EPYC, AMD EPYC 9755, Intel Xeon).", "single points in PBEsol, RPBE, optB86b-vdW, in our DFT code, 4 runs (192 to 193 atoms): 216 to 1,397 s each on 8 vCPUs (AMD EPYC, AMD EPYC 9755, Intel Xeon).", "relaxations of a reference crystal or molecule in each functional, in our DFT code, 8 runs (1 to 8 atoms): 5 to 59 s each on 8 vCPUs (AMD EPYC).", "a search for single sites' forms with the learned potential PET-OMat-S 1.0, which only proposes structures, 2 runs (192 atoms): 96 to 99 s each on 4 vCPUs (AMD EPYC).", "r²SCAN relaxations of one site, in our DFT code, 2 runs (192 atoms): 359 to 1,248 s each on 8 vCPUs (AMD EPYC, Intel Xeon).", "a search for forms and paths with the learned potential PET-OMat-S 1.0, which only proposes structures (193 atoms): 1,277 s on 8 vCPUs (AMD EPYC).", "a stretch of the search for the lowest path, which is many r²SCAN relaxations and elastic bands, in our DFT code, 4 runs (193 atoms): 2,308 to 3,900 s each on 16 vCPUs (AMD EPYC, Intel Xeon)."]}